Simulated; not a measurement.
{"formula": "Sc2O2S", "space_group": "P-3m1", "property": "dielectric response", "method": {"name": "r²SCAN perturbation theory, at 0 K", "program": "dft", "known_error": "In our tests against measurements, in r²SCAN, electronic permittivities over 5, in transition metals' compounds, were typically 16% too high (12 crystals), and static ones under 20 in those compounds were 13% off (10, mostly measured at room temperature)."}, "notes": ["The indices and the reflectance, at normal incidence, hold well below the gap and above the vibrations, and the polarisability is by Clausius and Mossotti's relation. A single permittivity is a mean over directions, and the single index and the reflectance follow from the mean electronic permittivity. The principal indices are listed lowest first, and the birefringence is their spread.", "Tensors have x along a and y in the plane of a and b, and a Born tensor is that of the atom at its site's listed position, with a row for each direction of the field.", "The listed frequencies are harmonic, at Γ and transverse, with each degenerate set given once. Stability away from Γ wasn't calculated.", "The remaining notes are on the crystal's structure and ground state.", "The gap in r²SCAN is typically 20 to 30% too narrow, by our tests."], "caution": "Some of these results are doubtful; see the notes after them.", "structure": {"cell": {"a": 3.531, "c": 6.257}, "sites": [["Sc", "2d", "1/3", "2/3", 0.2866], ["O", "2d", "1/3", "2/3", 0.6294], ["S", "1a", 0, 0, 0]], "relaxed_in": "r²SCAN", "starting_structure": "a calculated one from the Alexandria database"}, "values": {"static_permittivity": 17.9, "electronic_permittivity": 5.82, "ionic_permittivity": 12.1, "refractive_index": 2.41, "principal_refractive_indices": [2.406, 2.414, 2.414], "birefringence": 0.008, "reflectance_below_the_gap": 0.171, "electronic_polarisability_Å3_per_formula_unit": 9.94, "static_permittivity_tensor": [[17.2, 0, 0], [0, 17.2, 0], [0, 0, 19.3]], "electronic_permittivity_tensor": [[5.83, 0, 0], [0, 5.83, 0], [0, 0, 5.79]], "born_charges_e": [{"site": "Sc", "mean": 3.91, "tensor": [[3.85, 0, 0], [0, 3.85, 0], [0, 0, 4.03]]}, {"site": "O", "mean": -2.74, "tensor": [[-2.71, 0, 0], [0, -2.71, 0], [0, 0, -2.79]]}, {"site": "S", "mean": -2.34, "tensor": [[-2.27, 0, 0], [0, -2.27, 0], [0, 0, -2.47]]}], "infrared_active_frequencies_cm-1": [211, 273, 409, 470], "permittivity_that_each_adds": [3.45, 3.69, 4.12, 0.82], "other_optical_frequencies_cm-1": [197, 346, 481, 521], "highest_polar_longitudinal_frequency_cm-1": 627}, "ground_state": {"method": "r²SCAN", "program": "dft", "energy_above_hull_meV_per_atom": 7, "magnetic_order": "none"}, "notes_on_the_results": {"notes": ["The k-mesh may be coarse for the vibrations. It wasn't refined further, since a small error in their forces would change the static permittivity by under 4%.", "Of the 12.1 that the ions add to the mean permittivity, 4.12 comes from the vibration at 409 cm⁻¹ (kinetic energy 77% O and 22% Sc), 3.69 from that at 273 cm⁻¹ (59% S and 35% Sc) and 3.45 from that at 211 cm⁻¹ (79% S and 19% Sc). The polar vibrations' mean frequency, weighted by what each adds and taken over inverse squares, is 279 cm⁻¹.", "The lowest optical vibration's kinetic energy is 94% Sc, and the highest one's 91% O.", "The structure's symmetry forbids piezoelectricity.", "The remaining notes are on the crystal's structure and ground state.", "The crystal lies 7 meV per atom above another structure of this formula, a measured one (COD 1537470) in space group P6_3/mmc."]}, "run_times": {"this_property": ["r²SCAN DFPT Γ-point phonons, permittivity and Born charges with their ground state (5 atoms, 196 k-points, further k-points of its own for the field's response): 22 s on 4 vCPUs (Intel Xeon)."]}}